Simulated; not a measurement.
{"formula": "Pd5Pt6Ag", "space_group": "Immm", "property": "magnetic moments under pressure", "method": {"name": "r²SCAN, from cells of slightly less and more volume with the shape and atoms relaxed, at 0 K", "program": "dft", "known_error": "In our tests of r²SCAN on three strongly magnetic metals, the net moment's fall with pressure was within 12% of the measured one in two of them, but three times too small in YFe₂, and in 29 crystals whose d ln m/d ln V was 1 or more, another meta-GGA found no magnetic order in half, and typically differed by a factor of two in the rest."}, "notes": ["The values leave out spin–orbit coupling."], "caution": "The crystal's structure or ground state is in some doubt; see the notes after the results.", "structure": {"cell": {"a": 3.919, "b": 7.956, "c": 11.727}, "sites": [["Pd", "2a", 0, 0, 0], ["Pd", "4i", 0, 0, 0.3354], ["Pd", "4j", 0.5, 0, 0.1677], ["Pt", "4h", 0, 0.2555, 0.5], ["Pt", "8l", 0, 0.247, 0.1677], ["Ag", "2d", 0.5, 0, 0.5]], "relaxed_in": "r²SCAN", "starting_structure": "a calculated one from the Alexandria database"}, "values": {"log_moment_slope_with_log_volume": null, "hydrostatic_bulk_modulus_GPa": 212}, "ground_state": {"method": "r²SCAN", "program": "dft", "energy_above_hull_meV_per_atom": 24, "magnetic_order": "ferromagnetic", "kind_of_order_is_decided_in_this_method": false}, "notes_on_the_results": {"notes": ["With 2% less and more volume (steps of 0.02 in ln V), and the shape and atoms relaxed, in the same magnetic order, the pressure changes by +4.48 and −4.00 GPa, which is a bulk modulus of 212 GPa. Each 1% of volume changes a by 0.22%, b by 0.39% and c by 0.39%.", "The moments are lost when squeezed, so no slope is given. From the squeezed cell to the stretched one, the integral of the spin density's size is 0.003, 0.156 and 0.227 μB per atom.", "The remaining notes are on the crystal's structure and ground state.", "The magnetic order is undecided, since the lowest states are too close to rank with confidence. DFT often gives a metal weak moments that the real one lacks, so this one's may not be real."]}, "run_times": {"this_property": ["r²SCAN relaxation in a fixed cell, 10 runs (12 atoms, 540 k-points, spin-polarised): from 17 s (1 step) to 2.9 min (3 steps) on 16 vCPUs, summing to 11 min."]}}